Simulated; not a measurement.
{"formula": "Fe2CoPdN", "space_group": "P4/mmm", "property": "electric field gradients and quadrupole couplings", "method": {"name": "r²SCAN", "program": "dft", "known_error": "In our tests on 74 crystals, none a known magnet or with a U, 83 quadrupole couplings lay typically 10% from the measured ones, but small ones can be far off, and in four salts with nearly degenerate d orbitals Fe's Mössbauer splittings were mostly 1.6 to 3 times too large."}, "notes": ["The gradients are for atoms at rest. Vzz is the tensor's principal value of largest size. A coupling is the size of eQVzz/h, for the isotope's tabulated quadrupole moment Q (Stone, IAEA, INDC(NDS)-0833, 2021).", "The gradients are those of the magnetic state, whose order, uneven filling of the orbitals or slight distortion can give a site a gradient or an asymmetry that the structure's symmetry forbids. Where it makes a site's atoms differ, the largest is given. An NQR line leaves out the hyperfine field of that order, which would split it.", "The remaining notes are on the crystal's structure and ground state.", "r²SCAN can give a metal moments that are too large, or that the real one lacks, and can choose the wrong order."], "caution": "Some of these results are doubtful; see the notes after them.", "values": {"sites": {"Fe": {"Vzz_1e21_V_per_m2": -4.91, "asymmetry": 0.44}, "Co": {"Vzz_1e21_V_per_m2": -3.86, "asymmetry": 0.0, "Vzz_axis": "along c (towards a neighbouring N)", "isotope": "59Co", "quadrupole_coupling_size_MHz": 39.2, "highest_NQR_line_MHz": 8.4}, "Pd": {"Vzz_1e21_V_per_m2": null}, "N": {"Vzz_1e21_V_per_m2": -0.56, "asymmetry": 0.0, "isotope": "14N", "quadrupole_coupling_size_MHz": 0.274, "highest_NQR_line_MHz": 0.206}}}, "structure": {"cell": {"a": 3.866, "c": 3.761}, "sites": [["Fe", "2e", 0, 0.5, 0.5], ["Co", "1a", 0, 0, 0], ["Pd", "1c", 0.5, 0.5, 0], ["N", "1b", 0, 0, 0.5]], "relaxed_in": "r²SCAN", "starting_structure": "a calculated one from the Open Quantum Materials Database"}, "ground_state": {"method": "r²SCAN", "program": "dft", "energy_above_hull_meV_per_atom": 31, "magnetic_order": "ferromagnetic"}, "notes_on_the_results": {"notes": ["In 10²¹ V/m², Vzz comes out as +0.08 (asymmetry 0.00) at Pd. That isn't given as a value, since it's what is left of large parts that cancel, on which our codes have disagreed.", "By Löwdin's projections, Co's d orbitals hold 7.73 electrons, and dxy + dx²−y² − (dxz + dyz)/2 − dz² is +0.24, with z along the axis of Vzz. These counts move charge from anions to cations, so they compare only between sites with like neighbours, and to about 0.03 electron. A positive imbalance makes Vzz more positive, but uneven p orbitals, which aren't counted, often outweigh it.", "At Fe and N, a coarser mesh of k-points may change the gradient by up to a quarter, or by 0.04 × 10²¹ V/m² where it is small."]}, "run_times": {"this_property": ["r²SCAN single point with electric field gradients (5 atoms, 6,750 k-points, spin-polarised): 37 s on 16 vCPUs (AMD EPYC).", "r²SCAN single point with electric field gradients (5 atoms, 3,168 k-points, spin-polarised): 75 s on 4 vCPUs (AMD EPYC).", "r²SCAN single point (5 atoms, 1,458 k-points, spin-polarised): 44 s on 4 vCPUs (AMD EPYC).", "Together these used 18 vCPU-minutes."]}}